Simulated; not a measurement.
{"material": "Pm-3m TbZn(111) on Fddd TiSi₂(010)", "family": "joints between two conductors", "design": {"substrate": "TiSi2", "film": "TbZn", "fit": 1}, "method": "One abrupt interface between two stoichiometric slabs in vacuum, at 0 K, with the film strained to the substrate. Indices are on the axes of each space group's standard setting. Each crystal was relaxed beforehand in r²SCAN+rVV10 in VASP. The learned potential PET-MAD ranked its faces and endings, and with D3 chose the arrangement, and but for magnetic metals and some other magnets set the film's thinning and inner displacements and each slab's far face, which DFT holds as they are. r²SCAN+rVV10 in our DFT code (PAW, 480 eV, dipole correction) relaxed up to 6 Å on each side of the interface, and the same atoms of each slab alone, for up to three pairs of endings. The values are those of the pair with the highest work of separation less the cost of its two cuts, which is the potential's less what the bare slabs gain in DFT.", "check_against_measurements": {"summary": "The works were compared with published values for 30 pairs. The 6 pairs of solid elements, whose values rest on estimated surface energies, were 0.27 J/m² off (root mean square), but the 24 of a metal on a carbide, nitride or boride, mostly measured as liquid drops and then raised by 28% (the median by which the solid metals' calculated surface energies exceed their liquids' measured surface tensions), were 1.3 J/m² too high on average, and their differences hardly beat predicting none (1.15 against 1.26 J/m²). The work functions of 41 faces, nearly all of elements, were 0.31 eV off, and 0.11 eV too low on average. Works between other compounds, and the distance, are unchecked. About a fifth of the library was added after this comparison: most of its magnets, ordered alloys and semimetals, every crystal of over 24 atoms, and those with Pr, Nd or a noble gas.", "properties": {"work of separation": {"bar": "missed, with an error in a change of 1.18 J/m², against a bar of 0.45 and 1.44 for predicting no change", "least_change_taken_as_resolved": "1.45 J/m²"}, "contact potential": {"bar": "missed, with an error in a change of 0.41 eV, against a bar of 0.30 and 0.82 for predicting no change", "least_change_taken_as_resolved": "0.45 eV"}}}, "known_limit": "Where our DFT code holds a lanthanide's 4f shell in the core, it uses pslibrary's PAW files with an added f projector. That projector was set by agreement with VASP, so a repeat in VASP isn't wholly independent.", "warnings": ["The 4f electrons of Tb are held in the core, as for a trivalent atom, by pslibrary's PAW files with an added f projector that was set by agreement with VASP.", "Nothing tests how far the two crystals would react in time, or whether this interface could be grown. Other faces, endings or oxygen contents can give very different values."], "substrate": {"formula": "TiSi2", "space_group": "Fddd", "lattice_lengths_A": [4.777, 8.226, 8.508], "face": "(010)", "cells_in_the_ending": 1, "outer_planes_before_relaxing": "Si, Ti at 0.7 Å, Si at 1.4 Å, Si at 2.1 Å", "on_the_relaxed_bare_face": "each element's outermost atom lies at a depth of 0.0 Å for Si and 0.6 Å for Ti", "bare_work_function_eV": 4.59}, "film": {"formula": "TbZn", "space_group": "Pm-3m", "lattice_lengths_A": [3.546, 3.546, 3.546], "face": "(111)", "cells_in_the_ending": 1, "outer_planes_before_relaxing": "Tb, Zn at 1.0 Å, Tb at 2.0 Å", "on_the_relaxed_bare_face": "each element's outermost atom lies at a depth of 0.0 Å for Tb and 1.0 Å for Zn", "note": "The lattice lengths are the unstrained crystal's, and the bare levels the strained film's.", "bare_work_function_eV": 2.44}, "fit": "1 cell of TbZn(111) on 1 of TiSi₂(010), with [1-10] along [100], in 20.3 Å² and 30 atoms; the film is strained by −2.1% and −4.7% in the plane and +2.8% along its normal", "values": {"work_of_separation_J_per_m2": 3.48, "shortest_distance_across_A": 2.83, "contact_potential_eV": -2.15}, "standard_errors": {}, "definitions": {"work_of_separation_J_per_m2": "The energy to part the interface into two relaxed slabs, with the film still strained.", "shortest_distance_across_A": "The shortest distance between an atom of the substrate and one of the film.", "contact_potential_eV": "The film's work function less the substrate's, on the bare faces that join."}, "search": ["the learned potential PET-MAD, with D3's dispersion, relaxed 32 placings of 2 pairs of endings, and has a work of separation of 3.60 J/m² for this one", "TiSi₂ ends, before relaxing and in one cell of its face, in Si, Ti at 0.7 Å, Si at 1.4 Å, Si at 2.1 Å", "TbZn ends, before relaxing and in one cell of its face, in Tb, Zn at 1.0 Å, Tb at 2.0 Å", "the potential has no spin, and was given Y in place of Tb"], "other_endings": ["in the same DFT with TbZn ending in Zn, Tb at 1.0 Å, Zn at 2.0 Å, which ranks 0.93 J/m² behind: contact potential −0.48 eV and work of separation 2.54 J/m², with a bare work function of 4.11 eV for TbZn and Zn–Si nearest across (its joined cell's furthest atom, of Zn, moved 0.92 Å)"], "bonding": "shortest distance across 2.83 Å (Tb–Si, the film's atom first); contacts within 1.17 times their covalent radii and 0.7 Å of both atoms' shortest: Tb–Si 29.5 per nm² at 2.83–3.12 Å, Zn–Ti 4.9 per nm² at 2.92 Å, Tb–Ti 14.8 per nm² at 3.13–3.29 Å", "structure": {"cell_A": [[4.777, 0.0, 0.0], [2.389, 4.254, 0.0], [0.0, 0.0, 38.4]], "symbols": "Si Ti Si Si Ti Si Si Ti Si Si Ti Si Si Ti Si Si Ti Si Zn Tb Zn Tb Zn Tb Zn Tb Zn Tb Zn Tb", "substrate_atoms": 18, "positions_from_the_learned_potential_A": [[3.57, 2.12, 7.44], [2.39, 4.25, 7.98], [5.97, 2.13, 8.72], [2.39, 0.0, 9.12], [3.58, 2.13, 10.05], [4.78, 0.0, 10.73], [5.97, 2.13, 11.29], [2.39, 0.0, 12.02], [3.58, 2.13, 12.75], [0.0, 0.0, 13.37], [1.2, 2.13, 14.1], [4.78, 4.25, 14.71], [3.58, 2.13, 15.38], [7.15, 4.25, 16.19], [5.95, 2.13, 16.93], [2.36, 0.05, 17.14], [3.61, 2.15, 18.16], [6.15, 3.57, 18.89], [6.07, 3.73, 30.96], [3.68, 2.26, 30.37], [1.29, 0.83, 29.34], [6.07, 3.65, 28.17], [3.68, 2.23, 27.14], [1.29, 0.8, 26.08], [6.07, 3.63, 25.02], [3.68, 2.21, 24.02], [1.3, 0.79, 22.89], [6.07, 3.61, 21.89], [3.69, 2.17, 20.99], [1.28, 0.75, 19.71]], "relaxed_positions_A": [[3.57, 2.12, 7.44], [2.39, 4.25, 7.98], [5.97, 2.13, 8.72], [2.39, 0.0, 9.12], [3.58, 2.13, 10.05], [4.78, 0.0, 10.73], [5.97, 2.13, 11.29], [2.39, 0.0, 12.02], [3.58, 2.13, 12.75], [0.0, 0.0, 13.37], [1.19, 2.12, 14.13], [4.78, 4.25, 14.75], [3.58, 2.13, 15.43], [7.15, 4.25, 16.24], [5.96, 2.12, 16.97], [2.34, 0.06, 17.21], [3.63, 2.16, 18.19], [6.2, 3.62, 18.9], [6.11, 3.76, 31.0], [3.72, 2.3, 30.42], [1.33, 0.86, 29.38], [6.11, 3.69, 28.22], [3.72, 2.27, 27.19], [1.33, 0.84, 26.12], [6.1, 3.66, 25.08], [3.72, 2.24, 24.1], [1.34, 0.82, 22.92], [6.12, 3.64, 21.97], [3.73, 2.19, 21.11], [1.32, 0.78, 19.79]], "largest_force_eV_per_A": 0.013}, "run_times": ["structure search with the learned potential PET-MAD and D3 (30 atoms): 161 s on 16 vCPUs (AMD EPYC).", "r²SCAN+rVV10 relaxation of a slab in our DFT code, 5 runs (12 to 30 atoms): 40 to 179 s each on 16 vCPUs (AMD EPYC, Intel Xeon).", "r²SCAN+rVV10 single point of a slab in our DFT code, 5 runs (12 to 30 atoms): 18 to 63 s each on 16 vCPUs (AMD EPYC, Intel Xeon)."]}